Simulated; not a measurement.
{"formula": "Co3Sn2S2", "space_group": "R-3m", "property": "relaxed structure and ground state", "method": {"name": "revPBE", "program": "dft", "in_general": "The crystal is relaxed with density functional theory in a plane-wave PAW code, using revPBE, a GGA functional, with spin. DFT starts from a learned potential's guess (PET-MAD or PET-OMat) where that lies near the starting structure, and from the starting structure too where the guess goes far. A few collinear magnetic orders are tried wherever a moment survives, and the relaxation keeps the starting symmetry unless such an order lowers it. All this is at 0 K, for perfectly ordered crystals, without zero-point energy, spin–orbit coupling, a Hubbard U or long-range dispersion forces.", "caveats": ["The ground state's runs didn't search the filling of the open d or f shell, so a state of lower energy, perhaps with a gap, may have been missed."]}, "caution": "Some of these results are doubtful; see the notes after them.", "structure": {"cell": {"a": 5.429, "c": 13.254}, "sites": [["Co", "9d", 0.5, 0, 0.5], ["Sn", "3a", 0, 0, 0], ["Sn", "3b", 0, 0, 0.5], ["S", "6c", 0, 0, 0.2798]], "relaxed_in": "revPBE", "starting_structure": "a measured one from the Crystallography Open Database", "before_relaxation": {"space_group": "R-3m", "cell": {"a": 5.357, "c": 13.127}, "sites": [["Co", "9d", 0.5, 0, 0.5], ["Sn", "3a", 0, 0, 0], ["Sn", "3b", 0, 0, 0.5], ["S", "6c", 0, 0, 0.283]]}}, "values": {"volume_Å3_per_atom": 16.11, "density_g_per_cm3": 7.04, "formation_energy_eV_per_atom": -0.274, "band_gap_eV": 0.0, "magnetic_order": "ferromagnetic", "net_spin_moment_μB_per_formula_unit": 1.0, "largest_atomic_spin_moment_μB": 0.37}, "measured": ["Measured at an unlisted temperature: a = 5.357 Å and c = 13.127 Å (Solid State Sciences 11, 513, 2009; COD 1528948). The relaxed volume is 3.7% larger. In the measured cell, the relaxed fractional coordinates put every atom within 0.05 Å of its measured place."], "notes_on_the_results": {"notes": ["Relaxed Co₃Sn₂S₂: space group R-3m, 7 atoms in the primitive cell, 16.11 Å³ per atom, 7.04 g/cm³", "Neighbours: Co has 2 S at 2.17 Å (180° apart), 4 Sn at 2.71 Å and 4 Co at 2.71 Å. Sn1 has 6 Co at 2.71 Å and 6 S at 3.21 Å [2 more S at 3.71 Å]. Sn2 has 6 Co at 2.71 Å and 2 S at 2.92 Å [6 more S at 3.47 Å]. S has 3 Co at 2.17 Å and 4 Sn (1 at 2.92 and 3 at 3.21 Å). The shortest Sn–Sn distance is 3.83 Å.", "Formation energy: −0.274 eV per atom, from ferromagnetic hcp Co (space group P6_3/mmc), grey Sn (space group Fd-3m) and orthorhombic S₈ (space group Fddd).", "Magnetism: ferromagnetic, with a net moment of 1.00 μB per formula unit (μ₀M = 0.103 T). The moments within atomic spheres, whose radii are about 0.4 of each atom's shortest bond and so grow with it, are Co 0.37 μB. DFT often gives a metal weak moments that the real one lacks, so these may not be real.", "This is the lowest state found from eight collinear starts. On the structure relaxed from parallel spins, rougher runs with fewer k-points give the states these energies in meV per Co, by the share of Co–Co pairs that are opposed: parallel, 0; half at 4.69 Å, +12.3; half at 4.69 Å (0.3 μB on only 2/3 of the Co), +17.2; no moments, +22. With each relaxed and with the full k-points, the best other state lies 12.1 meV per Co higher.", "Band gap (revPBE): none, so it is a metal. The density of states at the Fermi level, averaged over about 0.1 eV, is 0.32 per eV per atom. Its spin polarisation is 97%, in favour of the majority spin. It is a half-metal: the minority spin has a gap of 0.37 eV, with the Fermi level 0.24 eV above the gap's lower edge."]}, "run_times": {"this_calculation": ["revPBE single point, 8 runs: from 10 s (7 atoms, 108 k-points, spin-polarised) to 33 s (7 atoms, 9×9×9 k-mesh, spin-polarised) on 4 vCPUs (Intel Xeon), summing to 2.6 min.", "revPBE single point, 4 runs (14 atoms, spin-polarised): from 6 s (512 k-points) to 17 s (200 k-points, light settings) on 16 vCPUs, summing to 54 s.", "revPBE relaxation (7 atoms, 7×7×7 k-mesh, spin-polarised, 6 steps): 20 s on 4 vCPUs (Intel Xeon).", "revPBE relaxation (14 atoms, 196 k-points, spin-polarised, 4 steps): 7 s on 16 vCPUs (AMD EPYC).", "revPBE single point (7 atoms, 7×7×7 k-mesh, spin-polarised, light settings): 46 s on 4 vCPUs (Intel Xeon).", "revPBE single point (14 atoms, 200 k-points, spin-polarised, light settings): 23 s on 16 vCPUs (Intel Xeon).", "revPBE single point with band energies (7 atoms, 1,024 k-points, bands at 189 k-points, spin-polarised): 23 s on 16 vCPUs (Intel Xeon).", "revPBE single point with band energies (7 atoms, 1,024 k-points, bands at 23 k-points, spin-polarised): 32 s on 4 vCPUs (Intel Xeon).", "Together these used 46 vCPU-minutes."]}}